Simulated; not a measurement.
{"formula": "Zn2MnTa2O8", "space_group": "C2/c", "property": "dielectric response", "method": {"name": "r²SCAN+U (U = 1.7 eV on Mn) finite displacements for the vibrations and the Born charges, by forces and Berry phases, and HSE06 perturbation theory for the electronic permittivity, at 0 K, in its magnetic order", "program": "dft", "known_error": "In our tests of this method on magnetic insulators in which HSE06 gave a value, most of them with a U, the electronic permittivity was typically 5% from the measured one (12 crystals, whose mean errors reached 10%), and the static one typically 7% (15, many measured at room temperature, whose mean errors reached 21%)."}, "notes": ["The indices and the reflectance, at normal incidence, hold well below the gap and above the vibrations, and the polarisability is by Clausius and Mossotti's relation. A single permittivity is a mean over directions, and the single index and the reflectance follow from the mean electronic permittivity. The principal indices are listed lowest first, and the birefringence is their spread.", "Tensors have x along a and y in the plane of a and b, and a Born tensor is that of the atom at its site's listed position, with a row for each direction of the field. An element's sites are numbered in the structure's order.", "The listed frequencies are harmonic, at Γ and transverse, with each degenerate set given once. Stability away from Γ wasn't calculated.", "The values leave out spin–orbit coupling.", "The remaining notes are on the crystal's structure and ground state.", "In our tests on oxides of divalent Mn or Ni, the gap in r²SCAN with a U was mostly too narrow, by up to 1.8 eV.", "r²SCAN+U can choose the wrong magnetic order, or give one to a crystal that really has none."], "caution": "Some of these results are doubtful; see the notes after them.", "structure": {"cell": {"a": 19.35, "b": 5.911, "c": 5.243, "beta": 90.22}, "sites": [["Zn", "8f", 0.22, 0.1522, 0.2341], ["Mn", "4e", 0, 0.156, 0.25], ["Ta", "8f", 0.1173, 0.3404, 0.7339], ["O", "8f", 0.0609, 0.1254, 0.5935], ["O", "8f", 0.0718, 0.3908, 0.0656], ["O", "8f", 0.1805, 0.396, 0.4354], ["O", "8f", 0.1941, 0.1466, 0.8649]], "relaxed_in": "r²SCAN+U (U = 1.7 eV on Mn)", "starting_structure": "a measured one from the Crystallography Open Database"}, "values": {"static_permittivity": 17.7, "electronic_permittivity": 4.19, "ionic_permittivity": 13.5, "refractive_index": 2.05, "principal_refractive_indices": [2.019, 2.04, 2.082], "birefringence": 0.063, "reflectance_below_the_gap": 0.118, "electronic_polarisability_Å3_per_formula_unit": 18.4, "static_permittivity_tensor": [[20.8, 0, 3.5], [0, 14.2, 0], [3.5, 0, 18.1]], "electronic_permittivity_tensor": [[4.11, 0, 0.09], [0, 4.16, 0], [0.09, 0, 4.3]], "born_charges_e": [{"site": "Zn", "mean": 2.34, "tensor": [[2.31, 0, -0.07], [-0.08, 2.39, -0.13], [-0.02, 0.22, 2.33]]}, {"site": "Mn", "mean": 2.82, "tensor": [[3.13, 0, 0.02], [0, 2.77, 0], [0.02, 0, 2.55]]}, {"site": "Ta", "mean": 5.73, "tensor": [[5.22, 0.02, 0.24], [-0.37, 5.5, 0.21], [0.31, -0.29, 6.46]]}, {"site": "O1", "mean": -2.25, "tensor": [[-2.36, -1.18, -0.72], [-1.18, -2.6, -0.54], [-0.73, -0.46, -1.78]]}, {"site": "O2", "mean": -2.45, "tensor": [[-1.79, -0.55, 0.45], [-0.45, -2.24, -0.84], [0.53, -0.92, -3.32]]}, {"site": "O3", "mean": -2.47, "tensor": [[-2.4, 0.38, 0.55], [0.45, -2.09, 0.42], [0.5, 0.54, -2.92]]}, {"site": "O4", "mean": -2.32, "tensor": [[-2.55, 0.7, -0.46], [0.96, -2.35, 0.36], [-0.6, 0.27, -2.05]]}], "infrared_active_frequencies_cm-1": [79, 110, 115, 115, 158, 158, 166, 168, 185, 186, 219, 224, 225, 239, 268, 276, 286, 301, 310, 326, 381, 383, 413, 426, 471, 489, 504, 525, 526, 572, 620, 635, 639, 661, 789, 802], "permittivity_that_each_adds": [0.29, 0.76, 0.05, 0.51, 0.0, 0.36, 0.18, 1.77, 0.4, 0.49, 0.18, 0.18, 1.16, 0.89, 0.51, 0.01, 0.21, 1.6, 0.22, 0.4, 0.34, 0.41, 0.44, 0.34, 0.21, 0.43, 0.28, 0.16, 0.1, 0.03, 0.04, 0.0, 0.28, 0.13, 0.05, 0.06], "other_optical_frequencies_cm-1": [62, 64, 97, 102, 121, 122, 139, 150, 155, 161, 185, 188, 211, 214, 240, 262, 269, 272, 276, 292, 297, 327, 341, 386, 387, 410, 445, 501, 504, 520, 535, 536, 552, 606, 630, 671, 720, 806, 849], "highest_polar_longitudinal_frequency_cm-1": 847}, "ground_state": {"method": "r²SCAN+U", "program": "dft", "energy_above_hull_meV_per_atom": 8, "magnetic_order": "antiferromagnetic"}, "notes_on_the_results": {"notes": ["Perturbation theory here doesn't take r²SCAN with spin, so the electronic permittivity is HSE06's, on the same structure. The field's k-mesh was a little too coarse. So HSE06's response is corrected by half of the change that PBEsol+U shows from that mesh to a converged one, since HSE06's electronic permittivity changed by about that share in our tests. Uncorrected, the mean electronic permittivity is 4.13.", "Of the 13.5 that the ions add to the mean permittivity, 1.77 comes from the vibration at 168 cm⁻¹ (kinetic energy 34% Mn, 25% Zn, 22% O and 20% Ta), 1.60 from that at 301 cm⁻¹ (76% O and 11% Mn) and 1.16 from that at 225 cm⁻¹ (60% Zn and 31% O). The lowest vibration that adds 0.1 or more is at 79 cm⁻¹ (48% Zn and 46% Ta), and adds 0.29. The polar vibrations' mean frequency, weighted by what each adds and taken over inverse squares, is 194 cm⁻¹.", "The lowest optical vibration's kinetic energy is 68% Ta, 16% O and 16% Zn, and the highest one's 94% O.", "The structure's symmetry forbids piezoelectricity.", "For comparison, the crystal was relaxed again and calculated wholly in PBEsol, with a U of 3.9 eV on Mn. Its volume there is 0.2% smaller. That gives a mean electronic permittivity of 4.86 and a static one of 18.8, with the lowest vibration at 59 cm⁻¹. That relaxation, and any run in PBEsol with phonons or Berry phases, count in this record's times, but not in its values."]}, "run_times": {"this_property": ["r²SCAN+U finite-difference Γ-point phonons with their ground state (26 atoms, 36 k-points, spin-polarised): 19 min on 16 vCPUs (AMD EPYC).", "r²SCAN+U single point with Berry-phase polarisation, 33 runs (26 atoms, 80 k-points, spin-polarised): 71 s to 4.1 min each on 16 vCPUs, summing to 69 min.", "r²SCAN+U single point with Berry-phase polarisation, 7 runs (26 atoms, 80 k-points, spin-polarised): 18 to 20 s each on one H100 GPU, summing to 2.1 min.", "HSE06 single point (26 atoms, 9 k-points, spin-polarised): 29 s on 16 vCPUs (AMD EPYC).", "HSE06 DFPT permittivity and Born charges with their ground state (26 atoms, 9 k-points, spin-polarised): 12 min on 16 vCPUs (AMD EPYC).", "PBEsol+U single point, 3 runs (26 atoms, spin-polarised): from 37 s (36 k-points) to 85 s (128 k-points) on 4 vCPUs, summing to 3.1 min.", "PBEsol+U single point with band energies, 6 runs (26 atoms, 128 k-points, spin-polarised): from 90 s (bands at 15 k-points) to 8.5 min (bands at 74 k-points) on 4 vCPUs, summing to 21 min.", "PBEsol+U DFPT permittivity and Born charges with their ground state (26 atoms, 9 k-points, spin-polarised): 9.0 min on 4 vCPUs (AMD EPYC 7R43).", "PBEsol+U DFPT permittivity and Born charges with their ground state (26 atoms, 36 k-points, 240-point k-mesh for the field's response in a reduced basis, spin-polarised): 4.5 min on 32 vCPUs (Intel Xeon).", "PBEsol+U relaxation (26 atoms, 36 k-points, spin-polarised, 6 steps): 42 s on 4 vCPUs (AMD EPYC 9R45).", "PBEsol+U DFPT Γ-point phonons, permittivity and Born charges with their ground state (26 atoms, 36 k-points, 240-point k-mesh for the field's response in a reduced basis, spin-polarised): 30 min on 32 vCPUs (Intel Xeon).", "Together these used 48 vCPU-hours and 2.1 min of an H100."]}}